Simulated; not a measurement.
{"formula": "AgInS2", "space_group": "I-42d", "property": "barrier to an ion's migration", "of": {"ion": "Ag", "charge": 1, "mechanism": "interstitial", "path": "the easiest"}, "method": {"name": "HSE06 in a supercell, on paths from nudged elastic bands in the learned potential PET-MAD", "program": "The DFT code, with UPET 0.3.1 and ASE 3.30 for the paths", "known_error": "In our tests on 21 barriers of charged defects in insulators, nearly all of them vacancies, HSE06 missed the measured one by 0.16 eV on average and was too low in 17, where r²SCAN missed by 0.13 eV."}, "notes": ["The barrier is the least energy, above the lowest form of one isolated interstitial, at which the hops that were found join into an endless path. The energy to make the interstitial, its binding to other defects, and zero-point motion are left out.", "The supercell has 64 atoms and repeats every 11.8 Å, with the crystal's lattice held. The interstitial is made by adding Ag⁺, against a uniform background charge, so no polaron goes with it. The lattice is r²SCAN's, and HSE06's own could give another barrier. The potential has no notion of charge, so its own energies may be those of another charge.", "The potential's own values, the hops' lengths and the size corrections come from structures that the learned potential PET-MAD relaxed and DFT didn't. The potential was trained on r²SCAN, and has no notion of charge.", "Each energy has its own size correction, for the strain between the defect and its periodic copies, which the potential finds in a cell of 320 atoms.", "HSE06 samples the supercell's whole zone with a mesh of 4 k-points.", "Fixed settings of the search for hops, unless a run says otherwise: BFGS relaxes the defect's forms to 0.015 eV/Å or for 150 steps, whichever comes first. A band starts with 5 to 9 images between its ends, and has springs of 1 eV/Å² and the improved tangent. FIRE moves it to 0.3 eV/Å or for 25 steps, and then, with its top image climbing and looser limits for the others, to 0.04 eV/Å or for 80 steps. A band that passes a resting place is split there. A top image that hasn't settled is then moved on its own, by BFGS. A hop is given up if its ends relax to other places, if over 0.12 eV/Å is left on its top image, or if an atom jumps over 2.2 Å between images. In a larger cell BFGS relaxes each form and saddle to 0.01 eV/Å or for 110 steps, with a saddle kept from moving along its band. Any band still running 120 minutes into the search is stopped, and so is any relaxation at 180 minutes.", "Fixed settings of DFT's correction of a hop: it takes up to 10 quasi-Newton steps, which start from the potential's force constants and move no atom over 0.2 Å. They end once the next is predicted to change the energy by under 0.02 eV, or 0.06 after the last that is allowed, and that change is added. A saddle whose first forces reach 0.15 eV/Å (rms) is also tested by a step off it, if any step is left. HSE06 takes its own such steps after the semilocal functional's, from that one's geometry and force constants wherever it has settled the cell.", "The remaining notes are on the crystal's structure and ground state.", "r²SCAN puts Cu's and Ag's filled d levels too high, so such a compound's gap is typically 0.6 to 1.1 eV too narrow, and can close."], "caution": "Some of these results are doubtful; see the notes after them.", "structure": {"cell": {"a": 5.897, "c": 11.328}, "sites": [["Ag", "4a", 0, 0, 0], ["In", "4b", 0, 0, 0.5], ["S", "8d", 0.2618, 0.25, 0.125]], "relaxed_in": "r²SCAN", "starting_structure": "a measured one from the Crystallography Open Database"}, "values": {"barrier_eV": 0.13, "path_crosses_the_crystal": "in all three directions", "hops_calculated_in_DFT": [{"between": "form A and form B", "length_Å": 1.43, "saddle_above_the_lowest_form_eV": 0.1}, {"between": "form B and form B", "atoms_move_by_Å": [2.69, 1.76, 1.27], "saddle_above_the_lowest_form_eV": 0.13}, {"between": "form B and form C", "atoms_move_by_Å": [1.81, 1.76], "saddle_above_the_lowest_form_eV": 0.14}, {"between": "form B and form C", "atoms_move_by_Å": [1.27, 1.18], "saddle_above_the_lowest_form_eV": 0.14}, {"between": "form A and form C", "atoms_move_by_Å": [1.56, 1.41], "saddle_above_the_lowest_form_eV": 0.14}, {"between": "form A and form B", "atoms_move_by_Å": [2.28, 1.39, 1.27], "saddle_above_the_lowest_form_eV": 0.17}, {"between": "form B and form B", "atoms_move_by_Å": [1.91, 1.76, 1.27], "saddle_above_the_lowest_form_eV": 0.2}], "energy_above_the_lowest_form_eV": {"form A": 0.0, "form B": 0.1}, "neighbours_of_the_ion_that_moves_farthest": {"at_the_limiting_saddle": "3 S at 2.41 to 2.64 Å and 3 In at 3.06 to 3.54 Å", "nearest_other_atom_there": "Ag at 2.80 Å", "nearest_S_there_had_they_not_moved": "2.19 to 2.55 Å"}, "size_correction_in_the_barrier_eV": -0.05, "by_the_learned_potential_alone": {"barrier_eV": 0.16, "energies_along_the_limiting_hop_without_size_correction_eV": [0.06, 0.13, 0.21, 0.16, 0.14, 0.15, 0.16, 0.11, 0.06], "limiting_hop_bows_by_Å": 0.5}}, "ground_state": {"method": "r²SCAN", "program": "dft", "energy_above_hull_meV_per_atom": 0, "magnetic_order": "none"}, "notes_on_the_results": {"notes": ["As the potential relaxes it, without DFT, the interstitial can rest in several forms. Form A is a pair of Ag atoms 2.77 Å apart, in place of one on a site of Ag. Form B, which is 0.08 eV higher, is a pair of Ag atoms 2.75 Å apart, in place of one on a site of Ag. Form C, which is 0.15 eV higher, is at (0.00, 0.00, 0.20), with 4 S at 2.49 to 2.87 Å and 3 In at 3.21 to 3.50 Å.", "For comparison, r²SCAN by the DFT code puts the limiting saddle 0.16 eV above the same form of the interstitial, with the same correction for the cell's size, where HSE06 has 0.13. The semilocal functional's forces were already small for the interstitial, which it left as the potential had relaxed it.", "On the interstitial as the potential had relaxed it, HSE06 found forces of 0.13 eV/Å (rms), and took 1 step, which moved atoms by up to 0.13 Å. On the saddle as r²SCAN had relaxed it, HSE06 found forces of 0.10 eV/Å (rms), and took 1 step, which moved atoms by up to 0.06 Å.", "In the supercell the potential has 0.17 eV for the saddle that limits its own easiest path, and on the same structures, with no atom moved, a second potential, PET-OMat, has 0.23 eV.", "The search follows a limited number of forms and hops, and can miss a lower path. Of 22 candidate hops, 19 were followed to a saddle, and 4 of those proved to be several hops in a row."]}, "run_times": {"this_property": ["HSE06 single point (8 atoms, 75 k-points): 9 s on 16 vCPUs (AMD EPYC).", "HSE06 single point, 18 runs (65 atoms, 4 k-points, charged cell): 41 to 71 s each on 32 vCPUs, summing to 18 min.", "r²SCAN single point (8 atoms, 75 k-points): 8 s on 4 vCPUs (Intel Xeon).", "r²SCAN single point, 13 runs (65 atoms, 4 k-points, charged cell): 10 to 25 s each on 16 vCPUs (AMD EPYC), summing to 3.1 min.", "The learned potential PET-MAD, relaxations and nudged elastic bands for an interstitial's hops (65 atoms, at least 19 paths, minima and saddles relaxed again with 321 atoms): 10 min on 16 vCPUs (Intel Xeon).", "The learned potential PET-MAD, finite-difference Hessian to precondition DFT's steps, 9 runs (65 atoms): 48 to 62 s each on 4 vCPUs (AMD EPYC), summing to 8.4 min.", "Together these used 14 vCPU-hours."]}}